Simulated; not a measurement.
{"step": "H2* + F* → HF* + H*", "face": "Ir(111)", "about": "Part of a network of reactions for the thermal atomic layer deposition of Ir on itself. The slab was cut from the crystal at rev-vdW-DF2's lattice (a = 3.859 Å), and is 11.1 Å thick, with its lowest 67% of atoms held. In rev-vdW-DF2's tests of this slab with Cl, CO and an adatom, a finer k-mesh than the energies' moved an energy of adsorption by up to 0.02 eV (1.0%), a wider cell (where the site was the same) by 0.05 eV (2.3%), and more held layers by 0.06 eV (2.9%), where the percentages are of those energies' mean size.", "method": "Plane-wave PAW DFT in our DFT code. rev-vdW-DF2 made the structures and vibrations, from starts that learned potentials proposed, and r²SCAN+rVV10, optB88-vdW and RPBE are single points on those structures. optB88-vdW is close kin to rev-vdW-DF2, so their agreement shows little, and RPBE has no dispersion, so it binds large fragments too weakly. A star marks what is adsorbed. Each fragment is alone in its cell on a clean face, where a film that grows is crowded and rough. Energies are electronic, with no zero-point energy unless they say so. The slab is Ir96, with its lowest 64 atoms held, in a cell of 1.03 nm² by 27.5 Å, with a dipole correction. Its k-mesh is 2×2 shifted for structures and 3×3 shifted for energies, which are extrapolated from a Gaussian smearing of 0.2 eV. Each energy had a search for lower electronic states. rev-vdW-DF2's also tested for a magnet, and the other methods have spin only where it found one. Wavenumbers are with the slab held still, so by the reduced mass the stretch of a bond to one of its atoms is too low, by up to about half where that atom is much the lighter. Reactants and products are each at their lowest found, and apart, from runs that aren't among those timed here. For a metal complex that any cycle doses, a whole silane, H2, O2, O3 and N2O, that is only among the forms in which it lands from the gas. Atoms count as bonded within 1.22 times the sum of their covalent radii plus 0.1 Å, and hollows of different stacking aren't told apart.", "search": "The learned potential PET-MAD began 18 scans and 40 guesses with the bonds half made, and refined the lowest. DFT tried 2 of the lowest paths, and a lower one may exist. Moves between sites and conformers are taken to be faster than the step. One calculator jumped between all these structures, which is the likely cause of any warning on its trajectory's energy.", "known_errors": ["Against 15 barriers of small molecules on Ru, Rh, Ir and NiAl, derived from measurements (three are those of functionals that match molecular beams, one of them RPBE), the mean absolute error was 0.41 eV (46% of the mean size) in rev-vdW-DF2, 0.50 (55%) in r²SCAN+rVV10, 0.35 (39%) in optB88-vdW and 0.16 (18%) in RPBE. On average rev-vdW-DF2 put the 7 from the gas 0.56 eV (77%) too low, the 5 splittings on the surface 0.29 eV (31%) too low and the 3 recombinations 0.28 eV (22%) too high. In rev-vdW-DF2, 29 differences between them of over 0.2 eV (0.87 on average) were 58% off, and 86% had the right sign. So rev-vdW-DF2 missed our pass mark (0.2 eV and 25%, with differences under 50% off and 85% right in sign). RPBE met it. Trends between faces are barely tested. No measured case had a halogen, a precursor or a large ligand, or was on Mo or a silicide.", "A random 162 steps were searched again on PET-MAD alone, about three times as hard and from another seed. In rev-vdW-DF2 its top was over 0.1 eV lower (about 14% of a typical barrier) in 24, and that much higher in 11. Only 10 of the lower ones were converged saddles that lead to the products, and those were at most 0.5 eV lower.", "As a test of the program alone, VASP made r²SCAN+rVV10 single points on the same structures for 1099 steps of smaller fragments without spin. Its barriers differed from our DFT code's by a mean 0.004 eV (0.6% of their mean size), and by at most 0.03."], "outcome": "In DFT a rough band between a minimum of the reactants and one of the products showed no saddle above both, so the top is the highest minimum on it.", "top_above_the_reactants_eV": {"rev-vdW-DF2": 0.0, "r²SCAN+rVV10": -0.01, "optB88-vdW": 0.0, "RPBE": 0.02, "range": "0.03 eV, of values near zero (0.01 eV without RPBE)"}, "reaction_energy_eV": {"rev-vdW-DF2": -0.87, "r²SCAN+rVV10": -0.95, "optB88-vdW": -0.78, "RPBE": -0.93, "range": "0.17 eV, 19% of their mean size (0.17 eV without RPBE)", "signs": "agree"}, "rates": {"about": "By transition-state theory, at kT/h over the highest in free energy of the top and the two sides, with no tunnelling, diffusion or count of equivalent paths. Where two fragments meet, a constant is per site, and is to be multiplied by both coverages. The adsorbate's atoms vibrate harmonically on a rigid slab, with imaginary modes and those under 50 cm⁻¹ raised to that, which understates the entropy of what is loosely bound.", "°C": [200, 300, 400], "forward": {"rev-vdW-DF2_zero_point_change_to_the_top_eV": 0.0, "rev-vdW-DF2_prefactor_over_the_top_at_300_°C_per_s": "1.3e+13", "log10_rate_constant_per_s": {"rev-vdW-DF2": [13.0, 13.1, 13.1], "r²SCAN+rVV10": [13.0, 13.1, 13.1], "optB88-vdW": [13.0, 13.1, 13.1], "RPBE": [12.8, 12.9, 13.0], "range": [0.2, 0.2, 0.1], "range_without_RPBE": [0.0, 0.0, 0.0]}}, "backward": {"rev-vdW-DF2_zero_point_change_to_the_top_eV": -0.11, "rev-vdW-DF2_prefactor_over_the_top_at_300_°C_per_s": "3.3e+14", "log10_rate_constant_per_s": {"rev-vdW-DF2": [6.1, 7.7, 8.9], "r²SCAN+rVV10": [5.4, 7.1, 8.4], "optB88-vdW": [7.1, 8.6, 9.6], "RPBE": [5.4, 7.1, 8.4], "range": [1.7, 1.5, 1.2], "range_without_RPBE": [1.7, 1.5, 1.2]}}}, "in_rev-vdW-DF2": {"apart": {"H2*": "no bond to the slab", "F*": "F to 1 Ir", "HF*": "no bond to the slab", "H*": "H to 1 Ir"}, "along_the_path": {"before": {"eV_against_the_top_on_the_structures_mesh": 0.0, "parting_H1–H2_Å": 0.75, "forming_H2–F3_Å": 4.49, "bonded": "F to 1 Ir"}, "top": {"eV_against_the_top_on_the_structures_mesh": 0.0, "parting_H1–H2_Å": 0.75, "forming_H2–F3_Å": 4.49, "bonded": "F to 1 Ir"}, "after": {"eV_against_the_top_on_the_structures_mesh": -0.91, "parting_H1–H2_Å": 1.75, "forming_H2–F3_Å": 0.95, "bonded": "H to 1 Ir"}}, "at_the_top": {"bonds_to_the_slab_Å": {"F3–Ir(s)": [1.96]}, "own_bonds_Å": {"H1–H2": 0.75}, "bader_charge_e": -0.57, "bader_charges_e": {"H1": -0.0, "H2": -0.0, "F3": -0.57}, "work_function_eV": {"clean": 5.75, "with_it": 6.03}, "d_band_centre_of_the_bonded_atoms_when_clean_eV": -2.13, "largest_move_of_a_slab_atom_Å": 0.07, "wavenumbers_cm-1": "85i 80i 83 87 106 107 141 495 4274", "structure_Å": "H1 0.00 0.00 3.31; H2 -0.28 -0.70 3.27; F3 -0.15 -5.01 2.02; Ir(s) -0.16 -5.02 0.07"}}, "notes": ["Another path has a saddle in rev-vdW-DF2, at +0.23 eV from this top."], "doubts": ["Some of these results are doubtful; see the notes after them."], "notes_on_the_results": {"doubts": ["The top has an imaginary mode, of 85i cm⁻¹, so a lower structure may lie near."]}, "run_times": ["a search for a fragment's poses with the learned potential PET-MAD (98 atoms): 132 s on 16 vCPUs (AMD EPYC).", "a search for a step's saddles with the learned potential PET-MAD (99 atoms): 1,532 s on 16 vCPUs (AMD EPYC).", "rev-vdW-DF2 search for a saddle and its ends in our DFT code, with the learned potential PET-MAD choosing the steps (99 atoms): 1,812 s on 16 vCPUs (AMD EPYC).", "rev-vdW-DF2 relaxation of a slab in our DFT code (96 atoms): 58 s on 16 vCPUs (AMD EPYC).", "rev-vdW-DF2 single point on a slab in our DFT code, with a search for lower electronic states, 3 runs (96 to 99 atoms): 30 to 457 s each on 16 vCPUs (AMD EPYC).", "r²SCAN+rVV10 single point on a slab in our DFT code, with a search for lower electronic states, 2 runs (96 to 99 atoms): 206 to 227 s each on 16 vCPUs (AMD EPYC).", "optB88-vdW single point on a slab in our DFT code, with a search for lower electronic states, 2 runs (96 to 99 atoms): 52 to 56 s each on 16 vCPUs (AMD EPYC).", "RPBE single point on a slab in our DFT code, with a search for lower electronic states, 2 runs (96 to 99 atoms): 39 to 44 s each on 16 vCPUs (AMD EPYC).", "rev-vdW-DF2 force constants of an adsorbate by finite differences in our DFT code (99 atoms): 324 s on 16 vCPUs (AMD EPYC)."]}